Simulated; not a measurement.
{"formula": "NaPO3", "space_group": "P-1", "property": "point defect", "of": {"defect": "interstitial Cu"}, "method": {"name": "r²SCAN supercell at one k-point, searched from several starting structures in PBEsol, relaxed in VASP, given its energies by single points in our DFT code, corrected for its size, and set against HSE06's band edges", "program": "VASP 6.6.1 for the supercells' structures, with our DFT code for their energies, our DFT code for the band edges and the permittivity, and pydefect 0.10.1 for the correction", "known_error": "Twenty-nine levels of Ti to Cu, nearly all in tetrahedral semiconductors, were 0.2 eV from measured ones on average, but both in gaps of over 3.5 eV were 0.8 too high; formation energies were 0.5 eV off for Schottky and Frenkel pairs, nearly all in halides, and a like calculation of neutral oxygen vacancies was 0.8 eV off. All those tests but the oxygen vacancies' had VASP's energies for the supercells, and not our DFT code's. The cells weren't relaxed again in our DFT code, which would usually change the energies only slightly. A capture's relaxation and emission peak are more sensitive to that."}, "notes": ["Charges from +3 to −1 were calculated, in a supercell of 90 atoms whose images lie 10.0 Å apart. There, at one mean-value k-point, away from Γ, VASP relaxed 13 defect structures with PBEsol, and then, with r²SCAN, the best at each charge that the defect held. A relaxation stops, often at its first step in the second functional, once it is predicted to gain under 4 meV more in the first or 8 meV in the second, and that gain is counted. One that runs out of steps may have up to 50 meV left. The size correction (after Kumagai and Oba) uses a static permittivity of 4.6 to 5.8 by axis.", "Where Cu has a partly filled d or f shell, its levels are less sure, since r²SCAN misplaces such a shell.", "The remaining notes are on the crystal's structure and ground state.", "The gap in r²SCAN is typically 20 to 30% too narrow, by our tests."], "caution": "Some of these results are doubtful; see the notes after them.", "values": {"host_band_gap_eV": 7.2, "stable_charges": [2, 1, -1], "transition_levels": [{"charges": "+2/+1", "above_valence_band_eV": 1.68, "below_conduction_band_eV": 5.52}, {"charges": "+1/-1", "above_valence_band_eV": 4.9, "below_conduction_band_eV": 2.3}], "formation_energy_with_fermi_level_at_valence_band_top_eV": {"+3": -2.79, "+2": -3.39, "+1": -1.71, "0": 4.0, "-1": 8.09}, "formation_energy_with_fermi_level_in_mid_gap_eV": 1.89, "growth_for_these_energies": {"favours_the_defect": "most", "chemical_potentials_from_elements_at_0_K_eV": {"Cu": 0.0}, "in_equilibrium_with": ["elemental Cu"]}, "unpaired_electrons": {"+2": 1, "+1": 0, "-1": 0}, "capture_of_a_carrier": {"charge_before": 2, "captures": "electron", "zero_phonon_line_eV": 5.52, "relaxation_energy_eV": 1.79, "mean_phonon_energy_meV": 63, "huang_rhys_factor": null, "classical_barrier_to_nonradiative_capture_eV": 1.95, "emission_peak_if_radiative_eV": 3.73, "emission_width_at_300_K_eV": 0.86}}, "structure": {"cell": {"a": 7.017, "b": 7.066, "c": 7.832, "alpha": 93.61, "beta": 103.12, "gamma": 90.01}, "sites": [["Na", "2i", 0.0551, 0.2516, 0.2799], ["Na", "2i", 0.256, 0.4769, 0.0148], ["Na", "2i", 0.4215, 0.7434, 0.7017], ["P", "2i", 0.0405, 0.7369, 0.3187], ["P", "2i", 0.2806, 0.9461, 0.1162], ["P", "2i", 0.3792, 0.2644, 0.6784], ["O", "2i", 0.0431, 0.5623, 0.2016], ["O", "2i", 0.1271, 0.7334, 0.5099], ["O", "2i", 0.132, 0.9133, 0.2424], ["O", "2i", 0.1772, 0.1839, 0.7105], ["O", "2i", 0.2424, 0.8062, 0.962], ["O", "2i", 0.2755, 0.1541, 0.0956], ["O", "2i", 0.3658, 0.2694, 0.4873], ["O", "2i", 0.4415, 0.4381, 0.7968], ["O", "2i", 0.4893, 0.9124, 0.247]], "relaxed_in": "r²SCAN", "starting_structure": "a calculated one from the Materials Project"}, "ground_state": {"method": "r²SCAN", "program": "our DFT code", "energy_above_hull_meV_per_atom": 0, "magnetic_order": "none"}, "notes_on_the_results": {"notes": ["Aligned by the mean electrostatic potential, HSE06's valence-band top lies 0.85 eV below r²SCAN's, and its conduction-band bottom 0.33 eV above r²SCAN's, whose gap is 6.02 eV with the supercell's settings. Unless it is said below, a deep level stays put while those edges move, so its depth changes by that edge's shift.", "The formation energies and levels are from single points in our DFT code with r²SCAN, at the same k-point, on the structures that VASP relaxed: the perfect cell's and the defect's at charges of +3, +2, +1, 0 and −1. The elements' energies are our DFT code's too, as the chemical potentials are. The structures, the spins, the orbitals that decide which states count and the relaxation that follows a capture are VASP's. So are r²SCAN's own gap and band edges above, and the energy by which the perfect crystal traps a carrier, which therefore compares only roughly with the energies here.", "The level (+1/−1) takes more than one electron at once (negative U), and there the charge 0 lies 0.81 eV higher.", "At a charge of +1, it has 3 O at 1.95 to 2.37 Å. At a charge of +2, with one unpaired electron and 65% of the atoms' spin on one Cu, it has 4 O at 1.94 to 2.10 Å. At a charge of −1, it has 2 O at 1.93 to 2.30 Å and 1 P at 2.10 Å, and one P atom has moved 0.9 Å towards it.", "At a charge of +2 the defect can capture an electron from the conduction-band bottom, which frees 5.52 eV. The atoms then move, by 7.8 amu^½ Å in mass-weighted distance, and give 1.79 eV to phonons, so the emission peaks at 3.73 eV. Of that relaxation, 0.46 eV is the correction for the cell's size, mostly for the ions' polarisation beyond it. The motion and its forces are only those within the cell. By the forces that set off that motion, the phonons' mean energy is 63 meV, and so the Huang–Rhys factor is 28. That makes the band 0.79 eV wide at half its height in the cold, and 0.86 eV at 300 K. The two states' parabolas cross 1.9 eV up, which is the classical barrier to capture without light. Any error in HSE06's gap passes into these energies. Stiff modes rule the phonons' mean energy, and far softer ones the atoms' motion, so that Huang–Rhys factor can't be trusted. This isn't the light of a transition within Cu's own d or f shells, which wasn't calculated. The electron is taken from its band's edge, though by this method it first traps itself in this crystal, by 1.59 eV, which would lower the zero-phonon line by as much. In our tests in GaN, this method's emission peaks were 0.15 to 0.9 eV too low.", "With the Fermi level less than 1.71 eV above the valence-band top its energy is below zero, so it would form until it had pushed the Fermi level back.", "The size correction reaches 3.2 eV, so the energy at a charge of +3 and +2 is less sure. Each charge's spin was chosen at a k-point that splits degenerate levels, and in PBEsol unless another came close there, so a higher one may be the true one. Only its likeliest places were calculated, so a lower one may have been missed. Only the nearest neighbours are listed, so longer bonds may be left out. HSE06 often makes so wide a gap too narrow, by a few tenths of an eV or, in the widest, by over 2 eV, so levels may lie further from one edge or both than is given, and one just inside the true gap may be missed. The edges' error also passes into the formation energies of charged states, and of those with a shallow or localised carrier."]}, "run_times": {"this_property": ["Our DFT code, r²SCAN single point (30 atoms, 24 k-points): 26 s on 4 vCPUs (Intel Xeon Platinum 8259CL).", "Our DFT code, HSE06 single point with band energies (30 atoms, 18 k-points, bands at 1 k-point): 1.8 min on 16 vCPUs (AMD EPYC).", "Our DFT code, r²SCAN single point with band energies (30 atoms, 48 k-points, bands at 4 k-points): 10 s on 16 vCPUs (AMD EPYC).", "Our DFT code, r²SCAN DFPT Γ-point phonons, permittivity and Born charges with their ground state (30 atoms, 24 k-points, further k-points of its own for the field's response): 53 s on 16 vCPUs (AMD EPYC).", "pydefect, finite-size charge corrections, 17 runs: 2 to 4 s each on 4 vCPUs (AMD EPYC), summing to 49 s.", "Our DFT code, r²SCAN single point, 6 runs (1 k-point): from 33 s (90 atoms) to 3.1 min (91 atoms, spin-polarised) on 4 vCPUs (Intel Xeon), summing to 9.7 min.", "Its runs, timed or not, include those on the perfect crystal, and any on an element, but not those behind its hull of competing phases."]}}